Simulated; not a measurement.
{"formula": "C8H2Mn2O6", "space_group": "R-3", "property": "band gap and magnetic moments under pressure", "method": {"name": "r²SCAN+rVV10, from cells of slightly less and more volume with the shape and atoms relaxed, at 0 K", "program": "dft", "known_error": "In our tests of r²SCAN on nine mostly stiff crystals without moments, the gap's dE/d ln V was on average 1.0 eV from the measured one and its dE/dP 7 meV per GPa, though a soft crystal's error per GPa can be many times that, and those tests say nothing of a magnet's slopes."}, "notes": ["The remaining notes are on the crystal's structure and ground state.", "Without a U, the gap in r²SCAN+rVV10 of a compound with moments on an open d shell can be several times too narrow.", "r²SCAN+rVV10 can choose the wrong magnetic order, or give one to a crystal that really has none."], "structure": {"cell": {"a": 26.201, "c": 7.004}, "sites": [["Mn", "18f", 0.0276, 0.3822, 0.3642], ["H", "18f", 0.0287, 0.5254, 0.6638], ["C", "18f", 0.0067, 0.4605, 0.8815], ["C", "18f", 0.0099, 0.5548, 0.9243], ["C", "18f", 0.016, 0.4222, 0.748], ["C", "18f", 0.016, 0.5144, 0.8118], ["O", "18f", 0.0082, 0.3728, 0.8105], ["O", "18f", 0.0203, 0.6057, 0.8445], ["O", "18f", 0.0312, 0.4383, 0.5779]], "relaxed_in": "r²SCAN+rVV10", "starting_structure": "a measured one from the Crystallography Open Database"}, "values": {"gap_slope_with_pressure_meV_per_GPa": -190, "gap_slope_with_log_volume_eV": 4.17, "least_direct_gap_slope_with_log_volume_eV": 4.17, "log_moment_slope_with_log_volume": 0.02, "hydrostatic_bulk_modulus_GPa": 21.9}, "ground_state": {"method": "r²SCAN+rVV10", "program": "dft", "energy_above_hull_meV_per_atom": 270, "band_gap_eV": 1.73, "magnetic_order": "antiferromagnetic"}, "notes_on_the_results": {"notes": ["With 2% less and more volume (steps of 0.02 in ln V), and the shape and atoms relaxed, in the same magnetic order, the pressure changes by +0.41 and −0.46 GPa, which is a bulk modulus of 21.9 GPa. Each 1% of volume changes a by 0.25% and c by 0.50%.", "The r²SCAN+rVV10 gap changes by −84 meV when squeezed and by +82 meV when stretched, so dE/d ln V is 4.17 eV and dE/dP is −190.4 meV per GPa.", "The gap stays direct, so the least direct gap has nearly the same slope.", "The integral of the spin density's size, which is 0.54 μB per atom, changes by −0.03% when squeezed and by +0.04% when stretched, so d ln m/d ln V is 0.02."]}, "run_times": {"this_property": ["r²SCAN+rVV10 relaxation in a fixed cell, 7 runs (108 atoms, 3×3×3 k-mesh, spin-polarised): from 2.2 min (5 steps) to 6.2 min (8 steps) on 16 vCPUs, summing to 28 min.", "r²SCAN+rVV10 single point with band energies, 3 runs (108 atoms, 3×3×3 k-mesh, spin-polarised): from 82 s to 3.8 min (both of those: bands at 4 k-points) on 16 vCPUs, summing to 8.7 min.", "Together these used 9.8 vCPU-hours."]}}